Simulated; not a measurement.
{"formula": "Mg3MnO2(BO3)2", "space_group": "C2/m", "property": "effective masses", "method": {"name": "r²SCAN+U without spin–orbit coupling or phonons, as the bare bands' conductivity masses, averaged over each edge's carriers at 300 K", "program": "The DFT code and BoltzTraP2 26.3.1"}, "notes": ["A carrier's mass is the harmonic mean over directions.", "The distance to the next band is the least at one k-point, among the states within 0.1 eV of the edge.", "A density-of-states mass is that of one band with both spins which would hold as many carriers.", "The moments are held in their order, which a real crystal may have lost at 300 K. Another order, even of nearly the same energy, can halve or double a heavy mass.", "Values are capped at 50 mₑ. A heavier mass is only rough, and the interpolation's noise can make it far too light.", "These masses can depend strongly on the U, and with the same U two codes differed by a quarter in one of our tests. Real carriers in such a crystal may hop as small polarons, which are left out.", "Coordinates of k are in the reciprocal axes of the conventional cell.", "The remaining notes are on the crystal's structure and ground state.", "In our tests on oxides, the gap in r²SCAN with a U missed measured ones by 0.5 eV on average, and was about as often too wide as too narrow.", "r²SCAN+U can choose the wrong magnetic order, or give one to a crystal that really has none."], "caution": "Some of these results are doubtful; see the notes after them.", "values": {"electron_mass_mₑ": 9.7, "electron_masses_by_direction_mₑ": {"along b": 4.0, "at 5° from c": 21, "at 5° from the normal to the bc plane": "over 50"}, "electron_density_of_states_mass_mₑ": 11, "effective_density_of_conduction_states_at_300_K_per_cm3": 8.7e+20, "conduction_bottom_at": "near k = (0.06, 0.36, 0.02)", "distance_to_the_next_conduction_band_of_its_spin_eV": 0.13, "distance_to_the_conduction_bottom_of_the_other_spin_eV": 0.75, "hole_mass_mₑ": 1.4, "hole_masses_by_direction_mₑ": {"at 13° from a": 0.94, "at 13° from the normal to the ab plane": 1.4, "along b": 3.0}, "hole_density_of_states_mass_mₑ": 0.98, "effective_density_of_valence_states_at_300_K_per_cm3": 2.5e+19, "valence_top_at": "Γ", "distance_to_the_next_valence_band_of_its_spin_eV": 0.45, "distance_to_the_valence_top_of_the_other_spin_eV": 0.12}, "structure": {"cell": {"a": 16.804, "b": 3.001, "c": 5.189, "beta": 90.85}, "sites": [["Mg", "2a", 0, 0, 0], ["Mg", "4i", 0.1839, 0, 0.3351], ["Mn", "2d", 0, 0.5, 0.5], ["B", "4i", 0.352, 0, 0.1626], ["O", "4i", 0.0567, 0, 0.3537], ["O", "4i", 0.3088, 0, 0.3815], ["O", "4i", 0.3244, 0, 0.92], ["O", "4i", 0.4376, 0, 0.1851]], "relaxed_in": "r²SCAN+U (U = 1.7 eV on Mn)", "starting_structure": "a guess, made by putting other elements into another crystal's structure, and relaxing or resizing it with learned potentials"}, "ground_state": {"method": "r²SCAN+U", "program": "dft", "energy_above_hull_meV_per_atom": 0, "magnetic_order": "ferromagnetic", "kind_of_order_is_decided_in_this_method": false}, "notes_on_the_results": {"notes": ["Electrons, whose edge lies at a point near k = (0.06, 0.36, 0.02): 4.03 mₑ along b, 21.0 at 5° from c and over 69 at 5° from the normal to the bc plane, with a harmonic mean of 9.67. Their density-of-states mass, that of one band with both spins which would hold as many carriers as all their valleys do, is 10.6 mₑ. At the edge's own wavevector, the next band of its spin lies 0.24 eV higher. Among the states within 0.1 eV of the edge, that vertical distance falls to about 0.13 eV. The other spin's edge lies about 0.75 eV higher.", "The remaining notes are on the crystal's structure and ground state.", "The magnetic order is undecided, since the lowest states are too close to rank with confidence.", "The gap depends on the order: in r²SCAN+U and on the same k-points, another state, with opposed spins and no net moment, has a gap that is 0.05 eV wider."], "on_the_method": {"known_error": "We have no test on magnets or on bands as narrow as its electrons', whose masses depend strongly on the functional and the U, and whose real carriers often hop as small polarons."}}, "run_times": {"this_property": ["r²SCAN+U single point with band energies, 6 runs (14 atoms, 336 k-points, spin-polarised): from 12 s (bands at 1 k-point) to 27 s (bands at 320 k-points) on 16 vCPUs (AMD EPYC), summing to 1.9 min.", "BoltzTraP2, band interpolation and Boltzmann transport (14 atoms, 6 bands, 639 irreducible k-points): 13 s on 4 vCPUs (AMD EPYC).", "Together these used 32 vCPU-minutes."]}}